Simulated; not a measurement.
{"formula": "Ni9SiSb2", "space_group": "P4/mmm", "property": "orbital make-up of the electronic states", "method": {"name": "r²SCAN, with Löwdin's projections of the states", "program": "our DFT code", "known_error": "In our tests on 61 crystals, our DFT code and VASP agreed within 0.05 eV on a centre and 1 point on a share nine times in ten, but another choice of orbitals often changes a share by 10 to 60% of itself, and typically moves a centre by 0.1 eV, or by 0.3 for an early metal's d and 0.7 for a metal's p."}, "notes": ["Our DFT code projects the states on free atoms' orbitals, made orthogonal by Löwdin's method, and our own script averages over energy, so counts and shares are approximate.", "A shell's centre is the mean energy of the middle 80% of its filled states, over all its element's atoms, and its marks are the means around their 10% and 90% points. Its count includes its share of the bonds, so a formally empty shell has one too.", "Energies are from the Fermi level, and states are counted down to −12 eV, or −17 for Si 3p, Sb 5s and Sb 5p. A shell may have gaps between its marks, so its centre is a mean and needn't be a level. Weight in a distant band can pull a mark far out, and the centre too.", "Densities of states are of both spins, and are converged to about 5%, except beside narrow peaks and in dips. Those at the Fermi level are averaged over about 0.1 eV, so beside a steep edge they take in its tail.", "The rest of the states lies in shells that aren't named, such as most elements' outer s, or in no orbital, as between the atoms. Most metals' empty p shells aren't projected on, so their neighbours' counts and shares take in part of that weight.", "These states are calculated without spin–orbit coupling, which would split Sb 5p."], "structure": {"cell": {"a": 3.632, "c": 10.782}, "sites": [["Ni", "1a", 0, 0, 0], ["Ni", "2e", 0, 0.5, 0.5], ["Ni", "2g", 0, 0, 0.3266], ["Ni", "4i", 0, 0.5, 0.1508], ["Si", "1c", 0.5, 0.5, 0], ["Sb", "2h", 0.5, 0.5, 0.3258]], "relaxed_in": "r²SCAN", "starting_structure": "a calculated one from the Alexandria database"}, "values": {"filled_shells": {"Ni 3d": {"electrons_per_atom": 8.9, "centre_eV": -2.17, "lower_mark_eV": -4.1, "upper_mark_eV": -0.8}, "Si 3p": {"electrons_per_atom": 3.0, "centre_eV": -5.14, "lower_mark_eV": -7.5, "upper_mark_eV": -2.5}, "Sb 5s": {"electrons_per_atom": 1.6, "centre_eV": -11.17, "lower_mark_eV": -13.0, "upper_mark_eV": -4.5}, "Sb 5p": {"electrons_per_atom": 3.5, "centre_eV": -5.61, "lower_mark_eV": -7.9, "upper_mark_eV": -2.6}}, "states_at_the_fermi_level_per_eV_per_atom": 0.64, "mean_states_per_eV_per_atom_in_ranges_from_the_fermi_level": {"−1.5 to 0 eV": 1.5, "−0.3 to 0 eV": 0.51, "0 to 0.3 eV": 0.83, "0 to 1.5 eV": 0.47}, "shares_at_the_fermi_level_percent": {"Ni 3d": 78, "Sb 5p": 13, "Si 3p": 3, "the rest": 5}, "states_at_the_fermi_level_per_eV_per_atom_of_its_element": {"Ni 3d": 0.67, "Si 3p": 0.25, "Sb 5s": 0.018, "Sb 5p": 0.51}}, "ground_state": {"method": "r²SCAN", "program": "our DFT code", "energy_above_hull_meV_per_atom": 40, "magnetic_order": "none"}, "notes_on_the_results": {"notes": ["Within 1.5 eV of the Fermi level the density of states, per eV and atom and averaged over about 0.1 eV, is highest (3.40) at the lower end of that range. Within 1.5 eV of the Fermi level it is lowest (0.30) at +1.30 eV."]}, "run_times": {"this_property": ["Our DFT code, r²SCAN single point with density of states (12 atoms, 400 k-points, 1,944-point k-mesh for the density of states): 27 s on 16 vCPUs (AMD EPYC)."]}}